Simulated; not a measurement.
{"formula": "ZnGa2Te4", "space_group": "I-4", "property": "phonon spectrum", "method": {"name": "harmonic phonons by finite displacements in r²SCAN+rVV10", "program": "The DFT code for the forces and phonopy 4.13 for the interpolation, with our own scripts for the force constants and sums", "known_error": "In our tests of r²SCAN on insulators without moments, the highest optical frequency at Γ, without any longitudinal shift, was typically 1.3% from the measured one (91 crystals) and the entropy at 298 K 1.2% (62), with nine in ten within about 6 and 4%, but one soft polar mode was 30% too low."}, "notes": ["The force constants are from frozen waves at 4 distinct wavevectors, on a superlattice that is at least 11 Å across.", "The LO–TO splitting is from Born charges and ε∞ found by perturbation theory with r²SCAN.", "The optical frequencies at Γ are without the shift of the longitudinal modes.", "The sums over the modes are given whether or not the crystal survives to each temperature, and leave out anharmonicity and thermal expansion.", "An instability between the calculated wavevectors could be missed, as could a weak one to a uniform strain.", "The Debye temperature is that of a Debye spectrum with the same mean frequency, and can lie far from the usual one, which rests on the sound waves.", "The dispersion's lines are in the reciprocal axes of the conventional cell, and run from Γ up to the wave that doubles the primitive cell. A point with * is interpolated, which is least sure for the lowest branches, and can make a real mode imaginary. At ζ = 0 the longitudinal modes have their shift for that direction.", "Wavevectors q are in the reciprocal axes of the conventional cell.", "The values leave out spin–orbit coupling.", "The remaining notes are on the crystal's structure and ground state.", "The gap in r²SCAN+rVV10 is typically 20 to 30% too narrow, by our tests.", "With spin–orbit coupling a gap in r²SCAN+rVV10 is usually too narrow, so it needn't be nearer the real one than the gap without."], "structure": {"cell": {"a": 5.971, "c": 11.811}, "sites": [["Zn", "2a", 0, 0, 0], ["Ga", "2b", 0, 0, 0.5], ["Ga", "2c", 0, 0.5, 0.25], ["Te", "8g", 0.2327, 0.2645, 0.6335]], "relaxed_in": "r²SCAN+rVV10", "starting_structure": "a calculated one from the Materials Project"}, "values": {"has_imaginary_modes": false, "highest_frequency_cm-1": 226, "optical_frequencies_at_gamma_cm-1": [61, 61, 76, 79, 79, 98, 107, 133, 145, 166, 166, 183, 187, 197, 197, 209, 209, 217], "highest_longitudinal_frequency_at_gamma_cm-1": 226, "frequencies_at_zone_boundary_cm-1": {"q = (1/2, 1/2, 0)": [34, 42, 45, 51, 52, 57, 73, 81, 100, 122, 137, 141, 166, 169, 184, 187, 200, 205, 207, 214, 221], "q = (1/2, 0, 1/2)": [42, 52, 56, 64, 67, 69, 74, 83, 91, 110, 119, 135, 172, 173, 174, 184, 199, 205, 209, 214, 222], "q = (0, 0, 1)": [50, 50, 51, 51, 58, 67, 67, 73, 79, 107, 133, 147, 166, 166, 181, 194, 194, 197, 223, 223, 226]}, "dispersion_cm-1": {"(ζ, 0, 0)": {"ζ = 0": [0, 0, 0, 61, 61, 76, 79, 79, 98, 107, 133, 145, 166, 171, 183, 187, 197, 201, 209, 217, 223], "ζ = 1/4*": [28, 32, 40, 61, 67, 69, 75, 80, 96, 107, 129, 141, 168, 172, 180, 184, 198, 203, 211, 212, 222], "ζ = 1/2*": [46, 48, 52, 59, 71, 75, 75, 80, 90, 110, 121, 133, 172, 173, 174, 184, 199, 206, 207, 213, 222], "ζ = 3/4*": [49, 51, 54, 59, 62, 69, 71, 76, 82, 110, 129, 136, 168, 171, 179, 190, 196, 202, 217, 218, 223], "ζ = 1": [50, 50, 51, 51, 58, 67, 67, 73, 79, 107, 133, 147, 166, 166, 181, 194, 194, 197, 223, 223, 226]}, "(ζ, ζ, 0)": {"ζ = 0": [0, 0, 0, 61, 61, 76, 79, 79, 98, 107, 133, 145, 166, 171, 183, 187, 197, 201, 209, 217, 223], "ζ = 1/8*": [17, 23, 32, 61, 65, 70, 76, 80, 97, 107, 131, 143, 167, 172, 182, 186, 197, 202, 210, 215, 222], "ζ = 1/4*": [31, 45, 53, 57, 61, 65, 73, 78, 95, 111, 132, 139, 168, 175, 179, 184, 199, 204, 211, 213, 219], "ζ = 3/8*": [38, 47, 51, 54, 55, 61, 66, 82, 98, 118, 137, 139, 167, 171, 181, 186, 200, 206, 208, 214, 219], "ζ = 1/2": [34, 42, 45, 51, 52, 57, 73, 81, 100, 122, 137, 141, 166, 169, 184, 187, 200, 205, 207, 214, 221]}, "(0, 0, ζ)": {"ζ = 0": [0, 0, 0, 61, 61, 76, 79, 79, 99, 107, 133, 145, 166, 166, 187, 197, 197, 197, 209, 209, 226], "ζ = 1/4*": [15, 15, 24, 61, 61, 74, 77, 77, 95, 110, 135, 143, 166, 166, 186, 196, 196, 197, 211, 211, 226], "ζ = 1/2*": [30, 30, 46, 60, 60, 67, 72, 72, 88, 112, 137, 141, 166, 166, 185, 195, 195, 197, 216, 216, 226], "ζ = 3/4*": [42, 42, 56, 56, 60, 65, 68, 68, 82, 110, 134, 145, 166, 166, 183, 195, 195, 197, 221, 221, 226], "ζ = 1": [50, 50, 51, 51, 58, 67, 67, 73, 79, 107, 133, 147, 166, 166, 181, 194, 194, 197, 223, 223, 226]}}, "density_of_states": {"bin_width_cm-1": 20, "percent_of_modes": [0, 4, 15, 18, 5, 5, 10, 1, 12, 11, 16, 4]}, "mean_frequency_cm-1": 129, "mean_frequency_by_element_cm-1": {"Zn": 137, "Ga": 163, "Te": 109}, "debye_temperature_of_the_mean_frequency_K": 247, "widest_gap_cm-1": 19, "branch_groups": [{"branches": 12, "range_cm-1": [0, 147], "kinetic_energy_percent": {"Te": 76, "Ga": 15}}, {"branches": 9, "range_cm-1": [166, 226], "kinetic_energy_percent": {"Ga": 46, "Te": 32, "Zn": 22}}], "zero_point_energy_meV_per_atom": 23.9, "vibrational_free_energy_meV_per_atom": {"50 K": 23, "100 K": 16, "200 K": -10, "298 K": -47, "600 K": -205, "1000 K": -475}, "vibrational_entropy_J_per_K_mol_atoms": {"50 K": 7.0, "100 K": 17.2, "200 K": 31.7, "298 K": 41.1, "600 K": 58.2, "1000 K": 70.9}, "isochoric_heat_capacity_J_per_K_mol_atoms": {"50 K": 10.8, "100 K": 18.4, "200 K": 22.9, "298 K": 24.0, "600 K": 24.7, "1000 K": 24.9}, "isochoric_specific_heat_at_298_K_J_per_g_K": 0.235, "mean_on_site_force_constant_N_per_m": {"Zn": 83, "Ga": 127, "Te": 113}, "rms_displacement_along_one_axis_at_298_K_Å": {"Zn": 0.123, "Ga": 0.112, "Te": 0.108}, "rms_displacement_along_one_axis_at_0_K_Å": {"Zn": 0.05, "Ga": 0.046, "Te": 0.04}, "rms_displacement_by_axis_at_298_K_Å": {"Zn": {"c": 0.125, "perpendicular to c": 0.121}, "Ga": {"c": 0.108, "perpendicular to c": 0.114}, "Te": {"c": 0.107, "perpendicular to c": 0.109}}}, "measured": ["Measured on ZnGa2Te4 (phase not stated): heat capacity 174.8 J/(mol K), or 24.97 J/(K·mol of atoms) (300 K, smoothed values).", "Measured on ZnGa2Te4 (phase not stated): heat capacity 174.8 J/(mol K) (300 K, smoothed values)."], "ground_state": {"method": "r²SCAN+rVV10", "program": "dft", "energy_above_hull_meV_per_atom": 0, "magnetic_order": "none"}, "notes_on_the_results": {"notes": ["The zone's boundary is listed only where a wave doubles the cell. The softest mode there has 68% of its kinetic energy on Te, 22% on Ga and 10% on Zn."]}, "run_times": {"this_property": ["r²SCAN+rVV10 single point, 51 runs: from 14 s (7 atoms, 128 k-points) to 2.8 min (14 atoms, 64 k-points) on 4 vCPUs, summing to 45 min.", "r²SCAN DFPT permittivity and Born charges with their ground state (7 atoms, 75 k-points, 7×7×7 k-mesh for the density and further k-points of its own for the field's response): 2.4 min on 4 vCPUs (Intel Xeon 6975P-C).", "phonopy, phonon spectrum and thermal properties from given force constants (7 atoms): 2 s on 4 vCPUs (AMD EPYC).", "phonopy, phonon density of states from given force constants (7 atoms): 2 s on 4 vCPUs (AMD EPYC).", "phonopy, phonon dispersion from given force constants (7 atoms): 2 s on 4 vCPUs (AMD EPYC).", "Together these used 3.2 vCPU-hours."]}}